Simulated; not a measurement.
{"formula": "C22H26Cl2N6Pd", "space_group": "P-1", "property": "effective masses", "method": {"name": "r²SCAN+rVV10 without spin–orbit coupling or phonons, as the bare bands' conductivity masses, averaged over each edge's carriers at 300 K", "program": "The DFT code and BoltzTraP2 26.3.1"}, "notes": ["A carrier's mass is the harmonic mean over directions.", "The distance to the next band is the least at one k-point, among the states within 0.1 eV of the edge.", "A density-of-states mass gives the effective density of states at 300 K, and can lie under the conductivity mass where a band isn't parabolic.", "Values are capped at 50 mₑ. A heavier mass is only rough, and the interpolation's noise can make it far too light.", "Coordinates of k are in the reciprocal axes of the conventional cell.", "The remaining notes are on the crystal's structure and ground state.", "In a crystal of molecules, the gap in r²SCAN+rVV10 was typically 35 to 45% narrower than by G₀W₀ in our tests."], "structure": {"cell": {"a": 8.059, "b": 8.682, "c": 9.301, "alpha": 109.65, "beta": 115.56, "gamma": 89.36}, "sites": [["N", "2i", 0.2941, 0.2271, 0.3452], ["N", "2i", 0.3454, 0.1243, 0.5299], ["N", "2i", 0.3968, 0.2567, 0.5109], ["H", "2i", 0.0207, 0.3357, 0.4424], ["H", "2i", 0.0513, 0.7559, 0.0902], ["H", "2i", 0.1405, 0.5012, 0.9715], ["H", "2i", 0.1578, 0.9179, 0.6175], ["H", "2i", 0.1782, 0.549, 0.74], ["H", "2i", 0.1786, 0.3443, 0.1757], ["H", "2i", 0.3469, 0.4735, 0.3821], ["H", "2i", 0.3375, 0.161, 0.7615], ["H", "2i", 0.4007, 0.6673, 0.6762], ["H", "2i", 0.4288, 0.2057, 0.1159], ["H", "2i", 0.4563, -0.0021, 0.6982], ["H", "2i", 0.4392, 0.7932, 0.2236], ["H", "2i", 0.4755, 0.423, 0.1719], ["Pd", "1a", 0, 0, 0], ["C", "2i", 0.007, 0.3177, 0.5467], ["C", "2i", 0.0334, 0.7346, 0.1915], ["C", "2i", 0.0737, 0.4089, 0.8425], ["C", "2i", 0.0952, 0.4359, 0.7119], ["C", "2i", 0.098, 0.8278, 0.488], ["C", "2i", 0.1187, 0.8568, 0.3569], ["C", "2i", 0.1786, 0.0798, 0.254], ["C", "2i", 0.2125, 0.0118, 0.3792], ["C", "2i", 0.3152, 0.3533, 0.2798], ["C", "2i", 0.4299, 0.122, 0.7025], ["C", "2i", 0.4637, 0.3262, 0.2189], ["Cl", "2i", 0.2302, 0.8879, 0.9276]], "relaxed_in": "r²SCAN+rVV10", "starting_structure": "a measured one from the Crystallography Open Database"}, "values": {"electron_mass_mₑ": 14, "electron_masses_by_direction_mₑ": {"at 16° from b": 6.7, "at 17° from the normal to the bc plane": 20, "at 19° from the normal to the ab plane": 49}, "electron_density_of_states_mass_mₑ": 11, "effective_density_of_conduction_states_at_300_K_per_cm3": 8.7e+20, "conduction_bottom_at": "near k = (0.1, −0.08, 0.24)", "distance_to_the_next_conduction_band_eV": 0.03, "hole_mass_mₑ": 19, "hole_masses_by_direction_mₑ": {"along a": 6.5, "at 5° from the normal to the ab plane": "over 50", "at 5° from b": "over 50"}, "hole_density_of_states_mass_mₑ": 13, "effective_density_of_valence_states_at_300_K_per_cm3": 1.1e+21, "valence_top_at": "zone-boundary point k = (0.5, 0, 0)", "distance_to_the_next_valence_band_eV": 0.1}, "ground_state": {"method": "r²SCAN+rVV10", "program": "dft", "energy_above_hull_meV_per_atom": 235, "magnetic_order": "none"}, "notes_on_the_results": {"notes": ["Holes, whose edge lies at the zone-boundary point k = (0.5, 0, 0): 6.55 mₑ along a, 390 at 5° from the normal to the ab plane and 1200 at 5° from b, with a harmonic mean of 19.2. Their density-of-states mass, with all bands and valleys, is 12.7 mₑ. At the edge's own wavevector, the next band lies 0.18 eV lower. Among the states within 0.1 eV of the edge, that vertical distance falls to about 0.10 eV.", "The remaining notes are on the crystal's structure and ground state.", "Its volume ends 6% smaller than in the measured structure from which it began. The calculation leaves out thermal and zero-point expansion."], "on_the_method": {"known_error": "We have no test on crystals of molecules or on bands as narrow as its electrons' and holes', whose masses depend strongly on the functional, and whose real carriers often hop as small polarons."}}, "run_times": {"this_property": ["r²SCAN+rVV10 single point with band energies, 5 runs (57 atoms, 3×3×3 k-mesh): from 11 s (bands at 51 k-points) to 64 s (bands at 297 k-points) on 16 vCPUs, summing to 2.6 min.", "BoltzTraP2, band interpolation and Boltzmann transport (57 atoms, 6 bands, 308 irreducible k-points): 3 s on 4 vCPUs (AMD EPYC).", "Together these used 43 vCPU-minutes."]}}